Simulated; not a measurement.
{"formula": "FeCo3", "space_group": "Fm-3m", "property": "surface energy and work function", "of": {"face": "(1 0 0)", "terminations": ["FeCo, with 2 Co at 1.41 Å beneath it as cut", "2 Co, with FeCo at 1.41 Å beneath it as cut"]}, "method": {"name": "r²SCAN on a slab", "program": "dft", "known_error": "In our r²SCAN tests on four faces of Fe and Ni, work functions were 0.25 to 1.0 eV too low, and Fe's mean surface energy matched measurement; other magnets' are untested."}, "notes": ["The slab was started in the crystal's magnetic order, and no other was tried at the face.", "The surface stress is rough: in our test on one face of a metal, it went from 0.8 to 1.9 N/m with the mesh and the thickness.", "The moments are sizes, for each element's outermost atoms, however deep those lie. Each is within a sphere whose radius is about 0.4 of its atom's shortest bond, so a change in that bond at the face changes the value by that alone.", "The cut breaks 37.8 Co–Co (2.44 to 2.82 Å) and 37.8 Fe–Co (2.44 to 2.82 Å) bonds per nm², for the two new faces together.", "The slab's two sides differ, so its energy and stress are their means, and any pair of numbers is in the order of the terminations.", "The slab is bare and stoichiometric. A learned potential (PET-OMat) chose its cut and starting positions, from which r²SCAN relaxed it, with its middle held. A reconstruction may have been missed, and no other thickness was tried.", "The remaining notes are on the crystal's structure and ground state.", "r²SCAN puts the magnetic metals Cr, Fe and Co too low in energy beside many of their compounds, so one that has been made can seem unstable, most of all where that element is among its competing phases.", "r²SCAN can give a metal moments that are too large, or that the real one lacks, and can choose the wrong order."], "values": {"mean_surface_energy_J_per_m2": 2.68, "work_function_eV": [3.86, 3.91], "mean_tensile_surface_stress_averaged_over_directions_N_per_m": 3.0, "outer_atoms_move_out_from_slab_middle_A": [{"Fe": -0.04, "Co": -0.01}, {"Co": -0.08}], "moment_within_spheres_of_topmost_atoms_μB": [{"Fe": 3.17, "Co": 2.01}, {"Fe": 2.93, "Co": 2.04}], "their_moment_within_spheres_in_the_crystal_μB": [{"Fe": 2.94, "Co": 2.08}, {"Fe": 2.94, "Co": 2.01}]}, "structure": {"cell": {"a": 5.634}, "sites": [["Fe", "4a", 0, 0, 0], ["Co", "4b", 0.5, 0.5, 0.5], ["Co", "8c", 0.25, 0.25, 0.25]], "relaxed_in": "r²SCAN", "starting_structure": "an ordered model of a disordered alloy, made by putting other elements into a structure from the Materials Project or the Crystallography Open Database and relaxing it with the learned potential PET-OMat", "slab": {"atoms": 16, "thickness_A": 11.3, "surface_cell": {"a": 3.98, "b": 3.98, "gamma": 90.0}}}, "ground_state": {"method": "r²SCAN", "program": "dft", "energy_above_hull_meV_per_atom": 29, "magnetic_order": "ferromagnetic"}, "run_times": {"this_property": ["The learned potential PET-OMat, first guess at the structure, which DFT may not use (4 atoms): 7 s on 4 vCPUs (Intel Xeon).", "The learned potential PET-OMat, screening and relaxations of candidate slabs, 3 runs (at most 96 atoms): from 23 s (1 face) to 46 s (7 faces) on 16 vCPUs, summing to 99 s.", "r²SCAN relaxation in a fixed cell, 4 runs (spin-polarised, cell with vacuum): from 33 s (16 atoms, 100 k-points, 5 steps) to 1.8 min (32 atoms, 60 k-points, 5 steps) on 16 vCPUs (AMD EPYC), summing to 3.9 min.", "r²SCAN single point, 5 runs (spin-polarised): from 26 s (16 atoms, 196 k-points, cell with vacuum) to 96 s (32 atoms, 112 k-points, cell with vacuum) on 16 vCPUs (AMD EPYC), summing to 4.9 min.", "r²SCAN single point, 3 runs (4 atoms, spin-polarised): from 43 s (3,920 k-points) to 86 s (4,620 k-points) on 4 vCPUs (AMD EPYC), summing to 3.0 min.", "Together these used 3.0 vCPU-hours.", "These runs were for 4 cuts of its faces together."]}}